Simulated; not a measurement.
{"formula": "Y6BiSb2Te3", "space_group": "C2/m", "property": "Bader charges", "method": {"name": "r²SCAN+rVV10, with Bader's analysis of the density", "program": "our DFT code", "known_error": "In our tests on over 100 crystals, our DFT code's and VASP's mean charges of an element differed by 0.01 e in the median, and by about 0.3 e at most, in perchlorates, where our DFT code's match a calculation with all the electrons."}, "notes": ["A Bader charge is not an oxidation state: in a salt it's usually smaller, and in an alloy it also counts how the atoms share the space.", "Our own script averages the atoms' charges, and gives any maximum of the density on a bond between two like atoms of a non-metal or metalloid to those atoms.", "Electrons between the atoms, as in an electride, count as an atom's unless the density has a maximum there.", "The values leave out spin–orbit coupling."], "structure": {"cell": {"a": 19.05, "b": 4.371, "c": 8.749, "beta": 103.05}, "sites": [["Y", "4i", 0.1669, 0, 0.0929], ["Y", "4i", 0.1695, 0, 0.5771], ["Y", "4i", 0.4965, 0, 0.7494], ["Bi", "2a", 0, 0, 0], ["Sb", "4i", 0.3331, 0, 0.6662], ["Te", "2c", 0, 0, 0.5], ["Te", "4i", 0.3345, 0, 0.1664]], "relaxed_in": "r²SCAN+rVV10", "starting_structure": "a calculated one from the Alexandria database"}, "values": {"mean_charges_e": {"Y": 1.69, "Bi": -1.77, "Sb": -1.9, "Te": -1.52}, "mean_basin_volumes_Å3": {"Y": 17.1, "Bi": 43.0, "Sb": 41.9, "Te": 41.8}}, "ground_state": {"method": "r²SCAN+rVV10", "program": "our DFT code", "energy_above_hull_meV_per_atom": 3, "magnetic_order": "none"}, "run_times": {"this_property": ["Our DFT code, r²SCAN+rVV10 single point with Bader charges (12 atoms, 288 k-points): 21 s on 16 vCPUs (AMD EPYC)."]}}